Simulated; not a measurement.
{"formula": "AlP", "space_group": "F-43m", "property": "an insulator's quasiparticle gap, as photoemission measures it", "method": {"name": "G₀W₀, starting from the crystal as relaxed in r²SCAN", "program": "dft", "settings": {"start": "HSE06"}, "as_run": ["G₀W₀ from HSE06, by the DFT code, on the structure that r²SCAN relaxed in the DFT code, with the screening's full dependence on frequency and without spin–orbit coupling or phonons."], "by_quantity": ["band gap, least direct gap: G₀W₀ from HSE06"], "in_general": "One step of many-body perturbation theory corrects a starting functional's band edges for screened exchange and correlation. Excitons, phonons and spin–orbit coupling, which usually lower absorption edges, are left out. Started from r²SCAN it averaged 0.1 eV above 24 simple solids' measured gaps, and started from HSE06 0.3, scattering by 0.2. From r²SCAN, shallow filled d levels left gaps too narrow, by 1.4 eV in CuCl and 0.5 in ZnO, probably partly because our basis is incomplete. The DFT code calculates the quasiparticle levels. Our own scripts extrapolate them in plane waves and k-points, interpolate the corrections onto the crystal's denser bands, and for heavy atoms may estimate spin–orbit coupling from its effect in r²SCAN."}, "notes": ["G₀W₀ from HSE06, by the DFT code, on the structure that r²SCAN relaxed in the DFT code, with the screening's full dependence on frequency and without spin–orbit coupling or phonons."], "structure": {"cell": {"a": 5.479}, "sites": [["Al", "4a", 0, 0, 0], ["P", "4c", 0.25, 0.25, 0.25]], "relaxed_in": "r²SCAN", "starting_structure": "a measured one from the Crystallography Open Database"}, "values": {"band_gap_by_G₀W₀_from_HSE06_in_eV": 2.85, "least_direct_gap_by_G₀W₀_from_HSE06_in_eV": 4.61, "excess_of_the_least_direct_gap_over_the_band_gap_by_G₀W₀_from_HSE06_in_eV": 1.76}, "notes_on_the_results": {"notes": ["Band gap by G₀W₀: 2.85 eV, indirect, from Γ to X. The least direct gap is 4.61 eV, at Γ.", "In HSE06, G₀W₀'s two edge states lie 2.29 eV apart. With bare exact exchange in place of HSE06's exchange and correlation they would lie 7.5 eV apart, so screening takes back 4.7 eV. The quasiparticles' weights Z are 0.79 at the top and 0.81 at the bottom.", "Convergence: 128 k-points, with the screening and the empty bands cut off at 100 eV, give an unconverged 2.59 eV. Extrapolating the mesh, from 64 and 128 points, changes that by +0.07 eV. Extrapolating the basis, by runs with harder PAW files and cutoffs of up to 600 eV on a coarser mesh, from r²SCAN, changes it by +0.19 eV. The numerical error is about ±0.08 eV, mostly from the k-mesh."], "on_the_method": {"caveats": ["The numerical error is about ±0.08 eV, mostly from the k-mesh."], "uncertainty_of_the_calculation": {"band gap": "0.08 eV"}}}, "run_times": {"this_calculation": ["G₀W₀@HSE06 quasiparticle energies with their ground state, 2 runs (2 atoms, 97 bands, 100 eV screening cutoff): 9 s (4×4×4 k-mesh) and 18 s (128 k-points) on 4 vCPUs (Intel Xeon).", "G₀W₀@r²SCAN quasiparticle energies with their ground state, 4 runs (2 atoms, 2×2×2 k-mesh): from 2 s (97 bands, 100 eV screening cutoff) to 2.3 min (1,380 bands, 600 eV screening cutoff) on 4 vCPUs, summing to 3.0 min.", "r²SCAN single point with band energies (2 atoms, 6×6×6 k-mesh, bands at 9 k-points): 1 s on 4 vCPUs (AMD EPYC 9R45).", "Together these used 14 vCPU-minutes."]}}